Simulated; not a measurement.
{"material": "amorphous Ti₃₈Nb₂₉Si₁₇Al₁₆ oxide", "nominal_atomic_percent": {"Al": 5.22, "Nb": 9.46, "O": 67.37, "Si": 5.55, "Ti": 12.4}, "how_its_cells_were_made": "The learned potential PET-MAD-S 1.6 cooled 6 melts of about 100 atoms (starting temperature 3400 to 4000 K) at 75 to 89 K/ps, with its pressure corrected to DFT's, to 45% of their starting temperature, and then to 300 K in a few ps. VASP, in r²SCAN+rVV10 without spin, then relaxed each glass's atoms and volume at 0 K. Springs kept the hot anions from pairing. So fast a quench leaves more disorder than a real glass has, and the composition may really crystallise or unmix.", "cell": "Number 3 of 6. One cell's values scatter about the glass's.", "atoms_in_the_cell": {"Al": 5, "Nb": 9, "O": 66, "Si": 6, "Ti": 12}, "structure": {"method": "A learned potential's quench, last relaxed in r²SCAN+rVV10 by our DFT code.", "cubic_cell_side_angstrom": 10.854, "positions_angstrom": {"Al": [[8.42, 3.47, 5.64], [1.42, 2.56, 9.62], [4.29, 8.63, 10.57], [5.43, 3.52, 6.36], [7.68, 7.47, 7.36]], "Nb": [[6.18, 4.96, 3.44], [3.05, 10.21, 4.88], [9.14, 3.17, 2.46], [7.12, 10.66, 2.05], [0.06, 9.18, 2.99], [9.24, 1.14, 10.22], [9.7, 6.15, 3.59], [9.83, 6.37, 0.18], [2.68, 6.01, 0.03]], "O": [[7.93, 6.18, 3.86], [5.85, 8.1, 0.11], [10.55, 10.65, 10.14], [2.97, 2.1, 2.3], [0.56, 8.41, 7.24], [1.5, 9.08, 9.44], [0.44, 2.25, 6.11], [8.97, 8.62, 7.69], [2.09, 1.09, 4.53], [6.3, 10.58, 7.09], [1.39, 3.09, 0.42], [8.16, 1.5, 2.73], [7.48, 3.95, 2.32], [6.96, 10.77, 3.97], [3.55, 10.14, 0.28], [10.35, 10.75, 7.45], [1.91, 9.09, 3.91], [10.04, 7.96, 4.59], [4.5, 0.59, 4.38], [9.88, 5.01, 1.94], [6.14, 2.34, 7.37], [2.36, 3.77, 8.81], [3.4, 7.08, 6.67], [4.59, 8.92, 4.74], [9.32, 4.04, 4.23], [2.77, 9.85, 6.64], [8.44, 9.96, 5.55], [3.18, 7.61, 0.67], [2.72, 6.08, 4.15], [6.79, 3.91, 5.26], [6.82, 8.04, 5.96], [8.11, 1.14, 8.62], [6.45, 7.09, 8.54], [9.09, 3.55, 7.31], [3.98, 3.03, 5.57], [1.98, 4.83, 6.42], [4.08, 2.71, 0.11], [5.33, 5.95, 4.86], [1.64, 3.58, 4.13], [5.57, 0.73, 9.41], [0.23, 5.69, 4.78], [9.95, 7.95, 10.09], [4.86, 4.82, 7.44], [3.07, 4.76, 1.4], [2.32, 1.02, 9.9], [9.44, 2.49, 0.59], [5.82, 6.32, 2.13], [7.27, 4.4, 9.06], [10.7, 10.4, 4.73], [4.32, 5.55, 9.91], [8.02, 6.72, 0.78], [7.0, 8.77, 2.24], [8.07, 0.1, 0.38], [5.57, 0.52, 1.36], [8.74, 1.7, 5.69], [9.64, 5.18, 9.56], [0.83, 6.06, 0.3], [4.98, 3.61, 3.22], [0.96, 9.95, 1.54], [10.51, 1.86, 3.52], [9.29, 10.09, 2.71], [8.51, 5.95, 7.2], [10.66, 2.16, 8.97], [2.2, 6.53, 8.88], [10.37, 7.5, 2.18], [3.99, 8.66, 8.86]], "Si": [[6.51, 0.99, 8.09], [0.88, 2.18, 4.55], [6.67, 7.46, 1.31], [1.69, 5.05, 4.86], [2.84, 3.17, 1.13], [8.66, 4.79, 8.3]], "Ti": [[2.96, 5.14, 7.87], [2.58, 8.3, 7.9], [3.82, 2.22, 4.0], [1.67, 10.34, 10.71], [10.02, 1.66, 7.23], [4.01, 7.1, 4.99], [4.4, 0.97, 10.74], [5.82, 5.51, 8.9], [10.08, 9.14, 6.0], [6.48, 9.68, 5.52], [10.48, 9.14, 8.72], [8.96, 0.43, 4.27]]}}, "density": {"method": "The volume that VASP's r²SCAN+rVV10 gave after the learned potential's quench.", "known_error": "It was 4% from the measured density (root mean square) in 45 oxide glasses and dense films.", "g_per_cm3": 3.6}, "thermal_conductivity": {"method": "Calculated by the harmonic theory of Allen and Feldman, in r²SCAN+rVV10 without spin, by our plane-wave PAW DFT code. That relaxed the cell's atoms again at its volume, to 0.003 eV/Å, and found its force constants by perturbation theory, at 500 eV and Γ. They were interpolated to 4×4×4 wavevectors, with the long-ranged forces of the Born charges. A mode's diffusivity sums its couplings to the others by the heat flux, and we gave that sum's delta function a Gaussian's standard deviation of 1.3 meV, which is four spacings of the lower half of the modes. The modes have Bose–Einstein statistics, and the structure is frozen at every temperature. Anharmonicity, the long free paths of sound waves, any electrons' heat and a film's interfaces are left out.", "known_error": "It usually reads low, and it failed its check on films. For about 55 bulk oxide glasses at room temperature, it gave a median 0.8 of the measured value, and 0.65 to 1.1 for eight in ten. About a quarter of those were measured as diffusivities, which we multiplied by our own heat capacities. For 19 oxide and nitride films the median was 0.8 too, but that range was 0.5 to 1.6, and it predicted the changes between one laboratory's films no better than assuming none. In–Zn and In–Ga–Zn oxides read 0.45 to 0.75, and no oxide of Hf or Zr could be checked. Other temperatures are nearly unchecked, and the cold values can be much lower still, as Si₃N₄'s was at 100 K.", "at_300_k_w_per_m_k": 0.938, "along_x_y_and_z_at_300_k_w_per_m_k": [0.946, 0.96, 0.907], "by_temperature_w_per_m_k": {"100 K": 0.452, "150 K": 0.636, "200 K": 0.768, "250 K": 0.865, "300 K": 0.938, "400 K": 1.03, "500 K": 1.09, "600 K": 1.13}}, "dielectric_response": {"method": "Perturbation theory in r²SCAN+rVV10 by our DFT code, on a shifted 2×2×2 mesh, with the ions' part from the harmonic modes at Γ. One soft mode can dominate that part in a cell.", "known_error": "These weren't themselves checked against measurements. In 356 oxide cells both constants were a median 2% above those of a method in VASP, whose static constant erred by about 25% against measured oxides. That one was 1.6 to 1.8 times too high for five of nine films with much La or Zr, and only 0.4 to 0.6 of the four highest measured constants, those of Nb₂O₅, SrTa₂O₆, LaLuO₃ and a bismuth borate.", "electronic_dielectric_constant": 4.04, "static_dielectric_constant": 18.0, "mean_born_charges_e": {"Al": 3.07, "Nb": 6.21, "O": -2.3, "Si": 4.0, "Ti": 4.7}}, "run_times": ["r²SCAN+rVV10 relaxation, perturbation theory with a field and Allen–Feldman sums in our DFT code (98 atoms): 446 s on 16 vCPUs (AMD EPYC)."]}